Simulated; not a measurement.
{"title": "A matched pair for the selective deposition of Ru: Ru(EtCp)₂, with hexyne as the inhibitor, on oxidised Cu and on SiOCH", "precursor": "Ru(EtCp)₂ [bis(ethylcyclopentadienyl)ruthenium]", "inhibitor": "hexyne [3-hexyne]", "series": ["Selective deposition: Ru(EtCp)₂ [bis(ethylcyclopentadienyl)ruthenium], after hexyne [3-hexyne], on two surfaces. The first is each member in turn, and the second is methylated amorphous SiO₂ (a model of SiOCH), with 2.8 Si–CH₃ and 1.4 OH per nm²", "Selective deposition: Ru(EtCp)₂ [bis(ethylcyclopentadienyl)ruthenium], after each inhibitor, on two surfaces. The first is Cu₂O(100) with 5.6 bridging OH per nm² (a model of copper's native oxide), and the second is methylated amorphous SiO₂ (a model of SiOCH), with 2.8 Si–CH₃ and 1.4 OH per nm²"], "method": "Plane-wave PAW DFT, on periodic slabs. Learned potentials quenched any glass and proposed the poses and paths, and r²SCAN+rVV10 refined the lowest, so it gives the structures, bond lengths and charges. The other functionals' energies are single points on those structures, with hybrids only where the slab has a gap. A lower pose or path may exist, and only a few sorts of first reaction were searched. On a layer those were up to three sorts at what is left of the surface, and one attack on the inhibitor.", "known_errors": "Such calculations failed our test of whether they predict a measured selectivity. A kinetic rule, which we fixed beforehand, turned their energies into a call of growth on one surface, on the other, or with no selectivity. It was right for 22 of 50 published cases (44%), where always saying “no selectivity” is right for 25. Of the 25 selective cases it got 6 and had 3 backwards, and it called 9 of the other 25 selective. Where all the functionals agreed it was right for 19 of 38. On 24 further cases it got 11, as does that same guess. This tests the slabs, the energies and that rule together, and says nothing of any one energy's accuracy. The simpler comparisons of rates that are given here weren't tested themselves, and neither they nor the methods' agreement should be read as a forecast of whether or where a film grows. Each surface is one small, ideal patch, which is taken to stay as it is. A rate is that of the most reactive site that was found, however scarce, so a face with few such sites can seem as reactive as one with many. Steps, grain boundaries, dirt, later reactions, the precursor's decomposition in the gas and the growth of nuclei are left out, so a ratio of first steps' rates isn't a film's selectivity. This method's transition states missed our check against measurements: r²SCAN+rVV10 put 18 of 19, mostly of small molecules on silicon and metals, lower against the gas than experiments do, and was off by 0.38 eV on average (76% of their mean size, or 3.7 decades in a rate at 250 °C), and rev-vdW-DF2 by 0.30 eV (59%). A second check judged r²SCAN+rVV10's mean errors by pass marks that we fixed beforehand. Its measurements are mostly of small molecules, and its desorptions mostly of weakly bound ones, near 200 K. The 55 free-energy barriers to desorption from metals were 22% off, mostly too high, which passes, but is no better than guessing one value for all (rev-vdW-DF2 was 30% off, mostly too low, and misses). Without Au and Ag r²SCAN+rVV10's error is 32%, which would miss. The 31 on bare oxides and graphite were 18% off, which passes (rev-vdW-DF2 was 29% off, and misses). The 20 prefactors of desorption were 1.5 decades off, mostly too high, which only just passes, but is no better than guessing one value for all. The 16 free-energy barriers to a first reaction on metals were 26% off, mostly too low, which misses (rev-vdW-DF2 was 26% off, mostly too low, and misses). The 14 free-energy barriers to a layer's decomposition on metals were 51% off, mostly too high, which misses, and is no better than guessing one value for all (rev-vdW-DF2 was 50% off, and misses). The worst was four times too high, in a perfect layer that left its fragments no free site, and 3 more layers gave no value. The 10 chances that a precursor reacts at a collision were 4.2 decades off, too high in 8, which misses, and is no better than guessing one value for all (rev-vdW-DF2 was 4.0 decades off, too high in 8, and misses). About half of those references are our estimates from the dose that saturates a face, whereas the calculation is for its best site. The 12 chances that H₂ or CH₄ reacts at a collision with a metal were 1.6 decades off, too high in 12, which passes (rev-vdW-DF2 was 1.0 decades off, too high in 10, and passes). The 43 full layers' densities were 27% off, which misses. On metals the outcome was right for 42 of 43 molecules that react on heating, and 18 of 27 that leave whole, which misses. Another 5 of its slowest cases hadn't ended. No rate was checked for a precursor of Mo, Ru or Hf, on a native oxide, or for any precursor on a layer. The SiOCH slab may not be in its lowest form. ", "definitions": "Energies are electronic ones, in eV, with no zero-point term. A binding energy, a top and a reaction energy count from the surface and the molecule apart, and are negative where they lie lower. A reaction's top is its highest saddle, or what stands in for one, and its products may lie higher still. Its barrier is that top above the whole molecule's bound state, as it's given. No barrier was searched between that state and the gas or a path's start, so the desorption barrier is taken as the binding's size. A reaction's values are those of the site where its path was followed, and its product may lie lower at another. A table of the fastest reaction's rates takes each method's own fastest at each temperature. But on a layer each reaction's way in from the gas was followed too, and gives the top where it's the harder step. A star marks what is bound to the surface, and ·H a molecule or ligand that has taken up a hydrogen.", "rates": {"about": "Rates are by transition-state theory, from each named method's energies on r²SCAN+rVV10's structures, with a value for each temperature. The spread is the range of the methods' logarithms. rev-vdW-DF2 and optB88-vdW are close kin, so their agreement shows little. Gases are ideal, with their translation, rigid rotation, symmetry number and spin. Calculated vibrations are r²SCAN+rVV10's harmonic ones, of the whole molecule and of the surface's light atoms that it engages. A small imaginary one counts as real, and any under 50 cm⁻¹ is raised to that. Estimated vibrations come from a rule of ours, which turns a gas's rigid motions into soft vibrations and is fitted to calculated ones, so their prefactors are only typical ones. On 919 calculated states, most of them outside that fit, it misses the free energy's thermal part by 12% on average (about 13-fold in a rate at 280 °C), and by far more with bulky ligands, so it's shifted to match a like calculated state where there is one. Every site is taken to cover 0.2 nm², to match the calculated one, to ignore its neighbours and to trap each molecule that strikes it while it's empty. Desorption follows from that by detailed balance. “At once” marks a constant over kT/h, about 10¹³ s⁻¹, where this theory fails and no spread is given. A reaction's rate is how fast an unreacted site is converted for good, if that were its only reaction. A product can fall back until its by-product leaves, or until a further step uses it up, which is assumed to take a second. Only the time that a site spends unreacted is counted, so a rate can exceed that step's. The rate includes the wait for a molecule, so it can't exceed the collisions, and methods that all reach that limit may still differ on the barrier. Tunnelling, other conformers and a weakly bound molecule's free gliding are left out, so the spread isn't the whole error. These are single steps on an ideal face, and not rates of growth.", "celsius": [150, 250, 350], "pressures_Pa": {"precursor": 10, "inhibitor": 100}}, "surfaces": {"oxidised Cu": {"is": "Cu₂O(100) with 5.6 bridging OH per nm² (a model of copper's native oxide)", "note": "A real native oxide is disordered, can have Cu(II) at its top, and has the metal beneath it. This slab has none of those, and no Cu that lacks a bond.", "slab's_band_edges_from_the_vacuum_eV": {"r²SCAN+rVV10": {"highest_filled": -4.16, "lowest_empty": -3.0}, "HSE06-D3(BJ)": {"highest_filled": -4.9, "lowest_empty": -2.51}}}, "SiOCH": {"is": "methylated amorphous SiO₂ (a model of SiOCH), with 2.8 Si–CH₃ and 1.4 OH per nm²", "note": "This is one patch of 1.5 nm² of one glass, whose sites differ from each other and from other patches'. It has strained small rings, and hollows about 5 Å deep. Its methyls are all on top, where a real low-k film also has them inside, and often pores.", "slab's_band_edges_from_the_vacuum_eV": {"r²SCAN+rVV10": {"highest_filled": -7.73, "lowest_empty": -1.43}, "HSE06-D3(BJ)": {"highest_filled": -8.57, "lowest_empty": -1.24}}}}, "precursor_on_the_clean_surfaces": {"oxidised Cu": {"cell": "1.43 nm², 120 atoms before the gas, 1×1 k-points and 540 eV", "whole_molecule": {"shortest_distances_Å": {"its H to the face's Cu": 2.47}, "bader_charge_of_the_bound_molecule_e": 0.0, "binding_energy_eV": {"r²SCAN+rVV10": -1.11, "rev-vdW-DF2": -0.87, "optB88-vdW": -1.17, "HSE06-D3(BJ)": -1.25, "spread": "0.38 eV (34%)"}, "vibrations": "calculated", "desorption": {"log10_prefactor_per_second_at_250_C": 17.7, "log10_rate_constant_per_second": {"r²SCAN+rVV10": [5.6, 8.0, 9.5], "rev-vdW-DF2": [8.5, 10.3, 11.5], "optB88-vdW": [5.0, 7.4, 9.1], "HSE06-D3(BJ)": [4.0, 6.6, 8.4], "spread": [4.5, 3.7, 3.1]}}}, "fastest_reaction_by_r²SCAN+rVV10_at_250_C": {"equation": "Ru(EtCp)₂ → C₁₄H₁₇Ru* + H*, by C–H scission, and then H₂O leaves to the gas, taking the face's OH with it", "doubts": ["Some of these results are doubtful; see the notes after them."], "sort": "scission of one of its C–H bonds", "lengths_at_its_top_Å": {"C–H, parting": 1.35, "H–O, forming": 1.3, "C–Cu, forming": 1.96}, "barrier_eV": {"r²SCAN+rVV10": 1.62, "rev-vdW-DF2": 1.57, "optB88-vdW": 1.66, "HSE06-D3(BJ)": 1.69, "spread": "0.12 eV (7%)"}, "top_eV": {"r²SCAN+rVV10": 0.51, "rev-vdW-DF2": 0.7, "optB88-vdW": 0.49, "HSE06-D3(BJ)": 0.45, "spread": "0.25 eV (49%)"}, "reaction_energy_with_the_by_product_in_the_gas_eV": {"r²SCAN+rVV10": -0.49, "rev-vdW-DF2": -0.3, "optB88-vdW": -0.46, "HSE06-D3(BJ)": -0.64, "spread": "0.34 eV (69%)"}, "desorption_barrier_of_the_by_product_eV": {"r²SCAN+rVV10": 0.57, "rev-vdW-DF2": 0.44, "optB88-vdW": 0.49, "HSE06-D3(BJ)": 0.45, "spread": "0.13 eV (23%)"}, "vibrations": "calculated", "log10_prefactor_per_second_at_250_C": 13.5, "notes_on_the_results": {"doubts": ["Its by-product was taken away and the rest relaxed. A short scan of any bond that held it met nothing harder than the reaction itself, but no saddle was searched for, so the rate is an upper limit.", "Its reaction energy is that of a lower form of the product, to which no way was calculated."]}}, "log10_rate_of_the_fastest_reaction_per_site_per_second": {"r²SCAN+rVV10": [-5.7, -4.7, -4.0], "rev-vdW-DF2": [-8.0, -6.5, -5.5], "optB88-vdW": [-5.5, -4.5, -3.8], "HSE06-D3(BJ)": [-5.3, -4.0, -3.4], "spread": [2.7, 2.5, 2.1]}, "other_reactions": [{"equation": "O–H* + Ru(EtCp)₂ → O–Ru(EtCp)* + EtCpH", "r²SCAN+rVV10": {"top_eV": 1.04, "reaction_energy_with_the_by_product_in_the_gas_eV": 1.41, "the_same_with_the_product_settled_to_a_lower_form_which_the_rates_do_not_use_eV": 1.22}}, {"equation": "Ru(EtCp)₂ → Ru(EtCp)* + EtCp*", "doubts": ["Some of these results are doubtful; see the notes after them."], "r²SCAN+rVV10": {"top_eV": 2.1, "reaction_energy_eV": 1.58}, "notes_on_the_results": {"doubts": ["At 250 °C its product mostly falls back.", "Its saddle is very loose, or another motion's."]}}]}, "SiOCH": {"cell": "1.45 nm², 109 atoms before the gas, 1×1 k-points and 540 eV", "whole_molecule": {"shortest_distances_Å": {"its C to the face's H": 2.1}, "bader_charge_of_the_bound_molecule_e": 0.03, "binding_energy_eV": {"r²SCAN+rVV10": -0.84, "rev-vdW-DF2": -0.77, "optB88-vdW": -1.1, "HSE06-D3(BJ)": -0.97, "ωB97M-V": -0.9, "spread": "0.33 eV (39%)"}, "vibrations": "calculated", "desorption": {"log10_prefactor_per_second_at_250_C": 17.3, "log10_rate_constant_per_second": {"r²SCAN+rVV10": [8.6, 10.3, 11.4], "rev-vdW-DF2": [9.3, 10.9, 11.9], "optB88-vdW": [5.5, 7.8, 9.3], "HSE06-D3(BJ)": [7.0, 9.0, 10.3], "ωB97M-V": [7.8, 9.6, 10.8], "spread": [3.8, 3.1, 2.6]}}}, "fastest_reaction_by_r²SCAN+rVV10_at_250_C": {"equation": "O–H* + Ru(EtCp)₂ → O–Ru(EtCp)* + EtCpH", "doubts": ["Some of these results are doubtful; see the notes after them."], "sort": "exchange of its EtCp with the face's O–H", "lengths_at_its_top_Å": {"O–H, parting": 1.24, "H–C, forming": 1.35, "Ru–O, forming": 2.17}, "barrier_eV": {"r²SCAN+rVV10": 2.02, "rev-vdW-DF2": 1.98, "optB88-vdW": 1.91, "HSE06-D3(BJ)": 2.21, "ωB97M-V": 2.35, "spread": "0.44 eV (22%)"}, "top_eV": {"r²SCAN+rVV10": 1.18, "rev-vdW-DF2": 1.2, "optB88-vdW": 0.81, "HSE06-D3(BJ)": 1.24, "ωB97M-V": 1.44, "spread": "0.63 eV (53%)"}, "reaction_energy_with_the_by_product_in_the_gas_eV": {"r²SCAN+rVV10": 1.98, "rev-vdW-DF2": 1.89, "optB88-vdW": 1.57, "HSE06-D3(BJ)": 1.96, "ωB97M-V": 2.02, "spread": "0.45 eV (23%)"}, "desorption_barrier_of_the_by_product_eV": {"r²SCAN+rVV10": 1.73, "rev-vdW-DF2": 1.62, "optB88-vdW": 1.71, "HSE06-D3(BJ)": 1.57, "ωB97M-V": 1.57, "spread": "0.16 eV (9%)"}, "vibrations": "calculated", "log10_prefactor_per_second_at_250_C": 12.2, "notes_on_the_results": {"doubts": ["A stretch of its way has no located saddle, and a higher one may lie there."]}}, "log10_rate_of_the_fastest_reaction_per_site_per_second": {"r²SCAN+rVV10": [-18.6, -14.5, -11.5], "rev-vdW-DF2": [-17.8, -13.6, -10.9], "optB88-vdW": [-13.9, -10.6, -8.3], "HSE06-D3(BJ)": [-18.7, -14.3, -11.4], "ωB97M-V": [-19.5, -15.1, -12.5], "spread": [5.6, 4.5, 4.2]}}}, "inhibitor_on_the_clean_surfaces": {"oxidised Cu": {"cell": "1.43 nm², 120 atoms before the gas, 1×1 k-points and 540 eV", "whole_molecule": {"shortest_distances_Å": {"its C to the face's H": 2.33}, "bader_charge_of_the_bound_molecule_e": 0.0, "binding_energy_eV": {"r²SCAN+rVV10": -0.8, "rev-vdW-DF2": -0.64, "optB88-vdW": -0.81, "HSE06-D3(BJ)": -0.84, "spread": "0.20 eV (25%)"}, "vibrations": "calculated", "desorption": {"log10_prefactor_per_second_at_250_C": 16.8, "log10_rate_constant_per_second": {"r²SCAN+rVV10": [8.4, 10.1, 11.1], "rev-vdW-DF2": [10.4, 11.6, 12.5], "optB88-vdW": [8.3, 9.9, 11.0], "HSE06-D3(BJ)": [7.9, 9.7, 10.8], "spread": [2.5, 1.9, 1.7]}}}, "fastest_reaction_by_r²SCAN+rVV10_at_250_C": {"equation": "O–H* + hexyne → O–(hexyne·H)*, with one of the face's O pulled off it and onto the C", "doubts": ["Some of these results are doubtful; see the notes after them."], "sort": "addition of the face's O–H across its C≡C bond", "lengths_at_its_top_Å": {"O–C, forming": 2.21}, "bader_charge_of_the_gas's_atoms_at_its_end_e": 0.76, "barrier_eV": {"r²SCAN+rVV10": 1.24, "rev-vdW-DF2": 1.33, "optB88-vdW": 1.41, "HSE06-D3(BJ)": 1.98, "spread": "0.74 eV (60%)"}, "top_eV": {"r²SCAN+rVV10": 0.44, "rev-vdW-DF2": 0.69, "optB88-vdW": 0.6, "HSE06-D3(BJ)": 1.14, "spread": "0.70 eV (159%)"}, "reaction_energy_eV": {"r²SCAN+rVV10": -1.62, "rev-vdW-DF2": -1.33, "optB88-vdW": -1.4, "HSE06-D3(BJ)": -1.5, "spread": "0.29 eV (18%)"}, "vibrations": "calculated", "log10_prefactor_per_second_at_250_C": 11.3, "notes_on_the_results": {"doubts": ["Its top is that of an earlier step, on the one way that DFT traced back from its path's start, and another way might be lower."]}}, "log10_rate_of_the_fastest_reaction_per_site_per_second": {"r²SCAN+rVV10": [-5.9, -4.9, -4.1], "rev-vdW-DF2": [-8.9, -7.2, -6.1], "optB88-vdW": [-7.7, -6.4, -5.4], "HSE06-D3(BJ)": [-14.2, -11.5, -9.7], "spread": [8.3, 6.6, 5.6]}}}, "inhibitor_layers": {"oxidised Cu": {"form": "a layer of C₆H₁₁ from hexyne, held by C–O and C–Cu bonds, in place of some of the face's H (hexyne + H* → C₆H₁₁*)", "molecules_in_the_cell": 4, "molecules_per_nm2": 2.8, "height_Å": 4.5, "bonds_to_the_face": {"C–O": {"for_each_molecule": 1.0, "mean_Å": 1.35}, "C–Cu": {"for_each_molecule": 0.5, "mean_Å": 2.14}}, "share_of_the_face_hidden_from_above": 0.89, "widest_opening_from_above_Å": 1.8, "widest_opening_with_one_missing_Å": 5.0, "face's_protons_left_in_the_cell": {"O–H": 4}, "energy_of_adding_the_first_eV": {"r²SCAN+rVV10": -1.74, "rev-vdW-DF2": -1.53, "optB88-vdW": -1.66, "HSE06-D3(BJ)": -1.81, "spread": "0.28 eV (16%)"}, "notes_on_the_results": {"doubts": ["By r²SCAN+rVV10 this form wouldn't be taken up in 100 s at 100 Pa and then stay for a second, between 100 and 300 °C, so the layer may not form."]}}, "SiOCH": {"no_layer": "No layer was built, since by r²SCAN+rVV10 the whole molecule leaves within a second even at 100 °C, and no reaction that was found would leave a lasting product within an hour at 1 kPa and up to 400 °C."}}, "precursor_on_a_full_layer": {"oxidised Cu": "It isn't given here, since this layer isn't shown to stay at any of these temperatures, by any of the methods."}, "precursor_on_a_layer_with_one_molecule_missing": {"oxidised Cu": "It isn't given here, since this layer isn't shown to stay at any of these temperatures, by any of the methods."}, "comparison": {"about": "These are calculated steps on ideal slabs, and no forecast of whether or where a film grows, even where the methods agree. A rule that we built on such steps called 22 of 50 published cases of selective deposition rightly (44%), where always saying “no selectivity” gets 25. What follows comes from the same states as the rates above. The precursor's uptake is how often an empty site gains it for at least a second. Where the bound molecule stays that long, every collision is assumed to count, less any that a calculated saddle before that state turns back. Otherwise it's the collisions times the chance of its likeliest reaction that leaves its central atom there. It has a range where a product can fall back or carry that atom off, or where the whole molecule, if it ignored its neighbours, would fill most sites but leaves within a second, as the further step that uses that state up takes a second or no time. Where r²SCAN+rVV10 has a by-product leave within that second, its calculated exit is the further step, and gives no range. By our own criterion the inhibitor stays where a lone molecule takes the layer's form within 100 s at 100 Pa, and then can't return to the gas within a second. A form that loses an H to a metal, or an acidic one to a bare metallic nitride's N or a metal's adsorbed O (whose hop to the metal is assumed), stays instead unless it's over 0.2 eV uphill in free energy, with that H adsorbed or gone as H₂ at 0.1 Pa, and always where we lack the H's energy. The layer is then taken to be complete, unless heat removes one of its molecules, or takes one over the top of a scission on a metal (other than a β hydrogen's), within a second, which may only thin it, and the precursor then has no rate. Nor has it where a form that wouldn't last crosses such a top, or loses one of two fragments other than H, sooner than it returns to the gas. Otherwise, where no form stays the surface is taken to be clean, though a few molecules may still break there, and where only another form does, whose layer wasn't calculated, the precursor has no rate. A layer is full by our own cut-off on what a further molecule gains, and a missing molecule's site is as it was before the inhibitor came. Further bonds, cross-links and reactions of a molecule's leftover ligands are left out, and only a few sorts of loss were searched. A form that has given off a by-product is assumed not to return, though on a hydroxylated oxide it might, by taking a neighbouring OH's proton.", "the_inhibitor's_fate": {"oxidised Cu": {"r²SCAN+rVV10": ["reacts too slowly to stay", "reacts too slowly to stay", "reacts too slowly to stay"], "rev-vdW-DF2": ["reacts too slowly to stay", "reacts too slowly to stay", "reacts too slowly to stay"], "optB88-vdW": ["reacts too slowly to stay", "reacts too slowly to stay", "reacts too slowly to stay"], "HSE06-D3(BJ)": ["reacts too slowly to stay", "reacts too slowly to stay", "reacts too slowly to stay"]}, "SiOCH": {"r²SCAN+rVV10": ["reacts too slowly to stay", "reacts too slowly to stay", "reacts too slowly to stay"], "rev-vdW-DF2": ["reacts too slowly to stay", "reacts too slowly to stay", "reacts too slowly to stay"], "optB88-vdW": ["reacts too slowly to stay", "reacts too slowly to stay", "reacts too slowly to stay"], "HSE06-D3(BJ)": ["reacts too slowly to stay", "reacts too slowly to stay", "reacts too slowly to stay"], "ωB97M-V": ["reacts too slowly to stay", "reacts too slowly to stay", "reacts too slowly to stay"]}}, "log10_of_the_precursor's_uptake_on_oxidised Cu_over_that_on_SiOCH": {"without the inhibitor": {"r²SCAN+rVV10": ["9.0 to 12.9", 9.8, 7.6], "rev-vdW-DF2": ["6.9 to 9.8", 7.1, 5.4], "optB88-vdW": ["4.8 to 8.5", 6.1, 4.5], "HSE06-D3(BJ)": ["10.4 to 22.8", 10.2, 8.0], "spread": [14.3, 4.1, 3.5]}}, "at_250_C": {"the inhibitor": "By r²SCAN+rVV10, on oxidised Cu the inhibitor reacts too slowly to stay, and on SiOCH it reacts too slowly to stay. On oxidised Cu the inhibitor would react in about 10^4.9 s, so a longer dose or a slightly lower barrier would leave some of it.", "without the inhibitor": "By r²SCAN+rVV10, on oxidised Cu the precursor is taken up by reacting (Ru(EtCp)₂ → C₁₄H₁₇Ru* + H*, by C–H scission, and then H₂O leaves to the gas, taking the face's OH with it), at about 10^-5 s⁻¹. On oxidised Cu part of that reaction's way has no calculated top, so the rate may be too high. On SiOCH the precursor is taken up by reacting (O–H* + Ru(EtCp)₂ → O–Ru(EtCp)* + EtCpH), at under 10^-10 s⁻¹. On SiOCH part of that reaction's way has no calculated top, so the rate may be too high. Its calculated uptake is at least tenfold faster on oxidised Cu by all 4 methods. It's under 10^-4 s⁻¹ on both by all 4 methods."}}, "run_times": {"about": "Measured hours of all the calculations that this pair draws on, most of which other records share. A card is a GPU.", "programs": ["dft", "dft", "PET-MAD-S 1.6.0", "simple-dftd3 1.7"], "r²SCAN+rVV10": {"core_hours": 648.74, "card_hours": 0.04}, "rev-vdW-DF2": {"core_hours": 20.68}, "optB88-vdW": {"core_hours": 21.28}, "HSE06-D3(BJ)": {"core_hours": 8.85, "card_hours": 0.28}, "ωB97M-V": {"core_hours": 0.42, "card_hours": 0.14}, "searches, and other runs": {"core_hours": 290.56, "card_hours": 0.23}}}